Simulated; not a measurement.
{"formula": "Pb2ZrTiO6", "space_group": "R3m", "property": "Seebeck coefficient against doping and temperature", "of": {"carriers": "electrons"}, "method": {"name": "Boltzmann equation at a constant relaxation time, on HSE06's bands with spin–orbit coupling, as our own script fitted them to its levels and r²SCAN's", "program": "The DFT code and BoltzTraP2 26.3.1"}, "notes": ["BoltzTraP2 interpolated the bands from 248 k-points that symmetry leaves distinct, and misses further points near the edges by about 1 meV.", "Each mass is that of one parabolic band with as many electrons and the same conductivity or Seebeck coefficient.", "The values without an axis are for grains of all orientations side by side.", "While one sign of carrier conducts, the coefficient depends on how the relaxation time changes with energy, and not on its length. The second set of values has scattering in proportion to the density of states, which in doped crystals missed measurements by more, nearly always falling short, and sometimes had the wrong sign.", "Doping only moves the Fermi level in the static crystal's bands, which is crude at 10²¹ per cm³. Phonon drag and polarons are left out, and whether the crystal can be so doped or so heated isn't calculated.", "The remaining notes are on the crystal's structure and ground state.", "In a wide-gap oxide of Ti, V, Nb, Ta, Mo or W, the gap in r²SCAN is typically 0 to 15% below the measured edge of absorption, by our tests."], "caution": "Some of these results are doubtful; see the notes after them.", "values": {"net_doping_per_cm3": [1e+18, 1e+19, 1e+20, 1e+21], "seebeck_coefficient_microvolt_per_K": {"300 K": [-488, -292, -122, -64], "600 K": [-612, -415, -233, -117], "900 K": [-706, -508, -317, -162]}, "seebeck_coefficient_with_scattering_by_density_of_states_microvolt_per_K": {"300 K": [-434, -239, -67, 26], "600 K": [-522, -324, -134, 11], "900 K": [-594, -396, -201, -33]}, "seebeck_coefficient_by_axis_microvolt_per_K": {"a": {"300 K": [-489, -294, -124, -64], "600 K": [-613, -416, -234, -117], "900 K": [-706, -509, -318, -161]}, "c": {"300 K": [-483, -288, -118, -66], "600 K": [-607, -410, -229, -118], "900 K": [-705, -507, -317, -165]}}, "conductivity_over_relaxation_time_1e18_per_ohm_m_s": {"300 K": [0.063, 0.63, 5.9, 32], "600 K": [0.048, 0.48, 4.4, 28], "900 K": [0.032, 0.32, 3.1, 23]}, "conductivity_over_relaxation_time_by_axis_1e18_per_ohm_m_s": {"a": {"300 K": [0.069, 0.69, 6.5, 37], "600 K": [0.053, 0.53, 4.9, 31], "900 K": [0.036, 0.36, 3.4, 26]}, "c": {"300 K": [0.051, 0.51, 4.6, 24], "600 K": [0.037, 0.37, 3.4, 21], "900 K": [0.025, 0.25, 2.3, 17]}}, "fermi_level_above_the_conduction_band_bottom_eV": {"300 K": [-0.08, -0.02, 0.07, 0.22], "600 K": [-0.23, -0.11, 0.02, 0.19], "900 K": [-0.43, -0.25, -0.07, 0.14]}, "conductivity_mass_in_electron_masses": {"300 K": [0.45, 0.45, 0.48, 0.87], "600 K": [0.59, 0.59, 0.64, 1.0], "900 K": [0.87, 0.88, 0.92, 1.2]}, "seebeck_mass_in_electron_masses": {"300 K": [0.96, 0.96, 1.0, 2.2], "600 K": [1.2, 1.3, 1.4, 2.2], "900 K": [1.7, 1.7, 1.8, 2.3]}, "highest_power_factor_over_relaxation_time_1e10_W_per_m_K2_s": {"300 K": 13, "600 K": 38, "900 K": 60}, "doping_at_that_power_factor_per_cm3": {"300 K": 1e+21, "600 K": 1e+21, "900 K": 1e+21}, "seebeck_coefficient_at_that_power_factor_microvolt_per_K": {"300 K": -64, "600 K": -117, "900 K": -162}, "with_a_coefficient_of_at_least_100_microvolt_per_K": {"highest_power_factor_over_relaxation_time_1e10_W_per_m_K2_s": {"300 K": 8.8}, "doping_at_that_power_factor_per_cm3": {"300 K": 1e+20}, "seebeck_coefficient_at_that_power_factor_microvolt_per_K": {"300 K": -124}}, "gap_of_these_bands_eV": 3.68}, "structure": {"cell": {"a": 5.735, "c": 14.245}, "sites": [["Pb", "3a", 0, 0, 0], ["Pb", "3a", 0, 0, 0.4975], ["Zr", "3a", 0, 0, 0.7296], ["Ti", "3a", 0, 0, 0.2297], ["O", "9b", 0.1667, 0.8333, 0.2936], ["O", "9b", 0.1768, 0.8232, 0.7987]], "relaxed_in": "r²SCAN", "starting_structure": "a calculated one from the Materials Project"}, "ground_state": {"method": "r²SCAN", "program": "dft", "energy_above_hull_meV_per_atom": 31, "magnetic_order": "none"}, "notes_on_the_results": {"notes": ["The bands are r²SCAN's, corrected by a fit to HSE06's own levels at 73 k-points. Near the edges the fit misses a point that is left out of it by about 7 meV, on average.", "The bands have a gap of 3.68 eV, against a gap of 2.96 eV in r²SCAN with spin–orbit coupling.", "Within 0.3 eV of their bottom, the conduction bands have minima at the zone-boundary point k = (0, 0.5, 1) (3 valleys), at Γ (one valley, 0.16 eV higher), at Γ (one valley, 0.19 eV higher) and at the zone-boundary point k = (0, 0, 1.5) (one valley, 0.23 eV higher). Here k is in the reciprocal axes of the conventional cell. Near the conduction band's bottom the fit misses one of HSE06's own levels by 48 meV, so a valley there may be only the fit's, and the electrons' masses and coefficients may be well off. Valleys with a barrier of under 15 meV between them count as one.", "The highest power factor is sought among the dopings of 10¹⁷ to 10²¹ per cm³ that give the coefficient the carriers' own sign, and leave the Fermi level within 0.5 eV of the gap. At 300, 600 and 900 K it is still rising at one of those limits. At 300 K its coefficient is under 100 μV/K in size, so the carriers' own conduction of heat would leave a poor thermoelectric.", "The remaining notes are on the crystal's structure and ground state.", "Another structure of this formula, one from the Materials Project in space group P4mm, lies 10 meV per atom below the crystal."], "on_the_method": {"known_error": "In our only tests with gaps over 1 eV in r²SCAN, on three oxides and TiCoSb, whose gaps reach 2.2 eV, it fell short of all 14 measured coefficients, typically by a third."}}, "run_times": {"this_property": ["r²SCAN+SOC single point with band energies, 4 runs (10 atoms, 4×4×4 k-mesh): from 15 s (bands at 29 k-points) to 29 s (bands at 141 k-points) on 16 vCPUs (AMD EPYC), summing to 87 s.", "r²SCAN+SOC single point with band energies, 2 runs (10 atoms, 4×4×4 k-mesh): 18 s (bands at 13 k-points) and 22 s (bands at 6 k-points) on 4 vCPUs (AMD EPYC).", "Gaussian-process model of a hybrid's correction to the bands, 4 runs: 2 to 4 s each on 4 vCPUs (AMD EPYC), summing to 11 s.", "HSE06+SOC single point with band energies, 3 runs (10 atoms, 3×3×3 k-mesh, light settings): from 93 s (bands at 20 k-points) to 3.9 min (bands at 27 k-points) on 16 vCPUs (AMD EPYC), summing to 7.8 min.", "BoltzTraP2, band interpolation and Boltzmann transport (10 atoms, 16 bands, 248 irreducible k-points): 8 s on 4 vCPUs (AMD EPYC).", "BoltzTraP2, band interpolation and search for valleys (10 atoms, 16 bands, 248 irreducible k-points): 4 s on 4 vCPUs (AMD EPYC).", "Together these used 2.5 vCPU-hours."]}}